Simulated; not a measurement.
{"formula": "Zr4FePt", "space_group": "P4/mcc", "property": "Bader charges", "method": {"name": "r²SCAN, with Bader's analysis of the density", "program": "our DFT code", "known_error": "In our tests on over 100 crystals, our DFT code's and VASP's mean charges of an element differed by 0.01 e in the median, and by about 0.3 e at most, in perchlorates, where our DFT code's match a calculation with all the electrons."}, "notes": ["A Bader charge is not an oxidation state: in a salt it's usually smaller, and in an alloy it also counts how the atoms share the space.", "Our own script averages the atoms' charges, and gives any maximum of the density on a bond between two like atoms of a non-metal or metalloid to those atoms.", "Electrons between the atoms, as in an electride, count as an atom's unless the density has a maximum there.", "The values leave out spin–orbit coupling.", "The remaining notes are on the crystal's structure and ground state.", "r²SCAN puts the magnetic metals Cr, Fe and Co too low in energy beside many of their compounds, so one that has been made can seem unstable, most of all where that element is among its competing phases.", "r²SCAN can give a metal moments that are too large, or that the real one lacks, and can choose the wrong order."], "caution": "The crystal's structure or ground state is in some doubt; see the notes after the results.", "structure": {"cell": {"a": 6.579, "c": 5.475}, "sites": [["Zr", "8m", 0.1597, 0.3277, 0], ["Fe", "2a", 0, 0, 0.25], ["Pt", "2c", 0.5, 0.5, 0.25]], "relaxed_in": "r²SCAN", "starting_structure": "a calculated one from the Alexandria database"}, "values": {"mean_charges_e": {"Zr": 0.9, "Fe": -1.69, "Pt": -1.9}, "mean_basin_volumes_Å3": {"Zr": 18.4, "Fe": 20.5, "Pt": 24.4}}, "ground_state": {"method": "r²SCAN", "program": "our DFT code", "energy_above_hull_meV_per_atom": 68, "magnetic_order": "ferromagnetic", "kind_of_order_is_decided_in_this_method": false}, "notes_on_the_results": {"notes": ["The remaining notes are on the crystal's structure and ground state.", "The magnetic order is undecided, since the lowest states are too close to rank with confidence."]}, "run_times": {"this_property": ["Our DFT code, r²SCAN single point with Bader charges (12 atoms, 360 k-points, spin-polarised): 43 s on 16 vCPUs (AMD EPYC)."]}}